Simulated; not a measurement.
{"formula": "BiAl2BO6", "space_group": "C2/c", "property": "electric field gradients and quadrupole couplings", "method": {"name": "r²SCAN", "program": "dft", "known_error": "In our tests on 74 crystals, 83 quadrupole couplings of various elements lay typically 10% from the measured ones, and within 25% four times in five, though small ones can be far off."}, "notes": ["The gradients are for atoms at rest. Vzz is the tensor's principal value of largest size. A coupling is the size of eQVzz/h, for the isotope's tabulated quadrupole moment Q (Stone, IAEA, INDC(NDS)-0833, 2021, and for Bi arXiv:2503.19488). A site's number counts its element's sites in the structure's order. The gradients are calculated with harder PAW data than usual, which can change the gradients at elements other than Bi by about a tenth.", "Spin–orbit coupling is left out, which can move the gradients at and beside Bi. In our tests it moved some heavy elements' by next to nothing, and Bi's in Bi₂Se₃ by over half.", "The remaining notes are on the crystal's structure and ground state.", "With spin–orbit coupling a gap in r²SCAN is usually too narrow, so it needn't be nearer the real one than the gap without."], "structure": {"cell": {"a": 10.354, "b": 8.589, "c": 5.941, "beta": 119.38}, "sites": [["Bi", "4e", 0, 0.1912, 0.25], ["Al", "8f", 0.2045, 0.432, 0.147], ["B", "4e", 0, 0.8141, 0.25], ["O", "8f", 0.0886, 0.2771, 0.9822], ["O", "8f", 0.1019, 0.0899, 0.7], ["O", "8f", 0.1706, 0.4212, 0.4162]], "relaxed_in": "r²SCAN", "starting_structure": "a calculated one from the Alexandria database"}, "values": {"sites": {"Bi": {"Vzz_1e21_V_per_m2": -29.2, "asymmetry": 0.6, "Vzz_axis": "at 21° to its shortest bond (to O)", "isotope": "209Bi", "quadrupole_coupling_size_MHz": 298, "highest_NQR_line_MHz": 48.1}, "Al": {"Vzz_1e21_V_per_m2": 3.25, "asymmetry": 0.29, "isotope": "27Al", "quadrupole_coupling_size_MHz": 11.5, "highest_NQR_line_MHz": 3.4}, "B": {"Vzz_1e21_V_per_m2": -0.21, "asymmetry": 0.35, "isotope": "11B", "quadrupole_coupling_size_MHz": 0.208, "highest_NQR_line_MHz": 0.106}, "O1": {"Vzz_1e21_V_per_m2": 6.19, "asymmetry": 0.62, "isotope": "17O", "quadrupole_coupling_size_MHz": 3.83, "highest_NQR_line_MHz": 1.08}, "O2": {"Vzz_1e21_V_per_m2": 6.11, "asymmetry": 0.42, "isotope": "17O", "quadrupole_coupling_size_MHz": 3.78, "highest_NQR_line_MHz": 1.1}, "O3": {"Vzz_1e21_V_per_m2": -4.6, "asymmetry": 0.3, "isotope": "17O", "quadrupole_coupling_size_MHz": 2.85, "highest_NQR_line_MHz": 0.839}}}, "ground_state": {"method": "r²SCAN", "program": "dft", "energy_above_hull_meV_per_atom": 96, "magnetic_order": "none"}, "notes_on_the_results": {"notes": ["By Löwdin's projections, Bi's p orbital along the axis of Vzz holds 0.48 electrons, and the two across it 0.45 each on average. These counts move charge from anions to cations, so they compare only between sites with like neighbours, and to about 0.03 electron. In our tests an imbalance of under 0.2 electron followed the gradient poorly.", "The remaining notes are on the crystal's structure and ground state.", "Without spin–orbit coupling, a wide gap in r²SCAN of an oxide of Bi is typically within about 10% of the measured edge of absorption."]}, "run_times": {"this_property": ["r²SCAN single point with electric field gradients (20 atoms, 180 k-points, 800 eV cutoff): 16 s on 16 vCPUs (AMD EPYC).", "r²SCAN single point (20 atoms, 180 k-points): 8 s on 16 vCPUs (AMD EPYC).", "Together these used 6.4 vCPU-minutes."]}}